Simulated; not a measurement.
{"what": "The least recoil energy that knocks O off a surface, as in sputtering and in the ion step of plasma atomic layer etching", "surface": "α-cristobalite SiO₂(101) with 4.9 Si–CH₃ per nm²", "kick": "It's given to the O atom, along the outward normal.", "series": "Other records change the material, its ending, the modifier, its coverage, the kicked atoms or the angle.", "method": "Born–Oppenheimer molecular dynamics in plane-wave PAW DFT, with r²SCAN in VASP, a cutoff of 400 eV and no dipole correction. It has Γ alone, Gaussian smearing of 0.08 eV, whose free energy it follows, and the PAW files C, H, O and Si.", "search": "The kicked atoms are given one common velocity, and the rest start still, at 0 K. Velocity Verlet moves them on VASP's forces, with no thermostat and a time step that keeps each move under about 0.1 Å. As bonds stretch, the electrons are solved again from spin-polarised starts, and a lower state is taken. A trial near the threshold then goes back to about where that state became the lower. The energy that it still gains is added to the outward motion of the kicked atoms and their ligands. A trial ends once the leading atom has turned back, or has come clear, with whatever it carries, by 2.5 Å more than the covalent radii's sum and at least 4 Å, or by 0.8 Å less once it's over the whole slab and pulled by under 0.2 eV/Å. One that does neither in 1.6 ps or 700 steps, or that nears the slab's next image, counts as not leaving. One that is clear counts as leaving if it has energy to spare. That is its kinetic energy along the normal, less the binding that remains and the numerical drift of the total energy, of which a hot molecule, or one with atoms that weren't kicked, is charged only its rise's share. The binding comes from the slab and the fragment calculated apart, each neutral and as it stands. Kicks are tried until one that takes it off and one that doesn't lie within 6%. That assumes that a stronger kick never does less, which can fail where the atom runs into others or can take them with it. Where that seemed likely, a weaker kick was tried too.", "limits": "This is one site and one direction, and counts only the first flight. What leaves is taken to be neutral, and the electrons stay in their lowest state that was found. Their total spin is free to change, which a real flight may be too quick for, and would then cost more. There are no vibrations, which would spread the threshold, and no spin–orbit coupling, which would lower it for a heavy open-shell atom. It isn't the ion energy at which sputtering begins, since an ion passes on only part of its energy, and that has to be turned outwards.", "check_against_measurements": "Three thresholds in r²SCAN were checked against electron-beam damage. A threshold's largest part is the energy to free an atom, which was checked by 24 elements' cohesive energies, without zero-point or spin–orbit terms. In r²SCAN those are a mean of 0.36 eV (6%) off, and the differences between elements 0.51 eV (25%), of which 94% have the right sign. The three thresholds meet the marks that were set beforehand, and those differences miss theirs, of 20%. Neither check has a surface of this sort, so it's unchecked.", "slab": "C₈H₃₂O₅₆Si₃₂, over 163 Å². The slab was cut from the bulk crystal, with two sheets of tetrahedra. Its lowest layers are held at the bulk's places, and their cut bonds are capped with H. Its top was annealed with the learned potential PET-MAD-S 1.6, and r²SCAN+rVV10 then chose among several forms. Its lattice is r²SCAN+rVV10's, from our DFT code. Its free atoms were relaxed in r²SCAN in VASP, to a largest force of 0.03 eV/Å.", "threshold_in_r²SCAN": {"eV": 11.6, "between_eV": [11.3, 11.92], "found": "as the middle of those two kicks, to within 2.7%", "the_O_leaves_just_above_it_as": "O", "ratio_to_the_frozen_removal_energy": 1.22}, "the_kicked_atoms": {"about": "In r²SCAN, before the kick. Bonds are judged by distance, up to 1.25 times the covalent radii's sum, but none is counted between a compound's cations, and only one for an H on a non-metal. Bader's charges scatter by about 0.1 e between like atoms.", "kicked_mass_Da": 16.0, "depth_of_the_O_under_the_highest_atom_Å": 2.45, "bonds_to_the_rest_Å": {"O–Si": [1.61, 1.62]}, "Bader_charges_e": {"the_kicked_O": -1.62, "mean_of_the_atoms_that_hold_it": {"Si": 3.17}}, "the_slab's_gap_on_these_k_points_eV": 6.76}, "frozen_removal_energy": {"about": "The energy to take the kicked atoms far away with every atom frozen, theirs and the slab's, as single points on the r²SCAN structure. The slab and the free atoms are each neutral, and each the lowest that a few starting spins led to. The other methods start from r²SCAN's electronic states, and only rVV10 has long-range dispersion. Nothing relaxes, so it's more than a desorption energy.", "eV": {"r²SCAN": 9.51, "r²SCAN+rVV10": 9.58, "PBEsol": 9.7, "RPBE": 8.77, "HSE06": 9.29}, "the_methods": "agree that it costs energy", "spread_eV": 0.92, "spread_%_of_r²SCAN's": 9.7, "moments_in_r²SCAN_μB": {"free O": 2, "the slab that is left": 0.0}}, "trials_in_r²SCAN": [{"kick_eV": 11.3, "outcome": "the O turned back", "after_fs": 69, "steps_calculated": 54, "highest_rise_Å": 2.45, "gained_by_changes_of_spin_state_eV": 0.04, "drift_of_the_total_energy_%_of_the_kick": 0.8}, {"kick_eV": 11.92, "outcome": "O leaves", "after_fs": 155, "steps_calculated": 112, "highest_rise_Å": 5.06, "kinetic_energy_along_the_normal_eV": 0.31, "binding_that_remains_eV": 0.03, "spare_eV": 0.11, "gained_by_changes_of_spin_state_eV": 0.1, "drift_of_the_total_energy_%_of_the_kick": 1.4}, {"kick_eV": 13.62, "outcome": "O leaves", "after_fs": 48, "steps_calculated": 41, "highest_rise_Å": 3.61, "kinetic_energy_along_the_normal_eV": 2.66, "binding_that_remains_eV": 0.06, "spare_eV": 2.5, "gained_by_changes_of_spin_state_eV": 0.2, "drift_of_the_total_energy_%_of_the_kick": 0.8}], "the_slowest_flight_that_left": {"about": "In r²SCAN, after the kick of 11.92 eV. The rise, the kinetic energy and the pull are along the normal, for the centre of mass of the kicked atoms with any ligands that hung on them, less any that have broken away. Their moment is that within the PAW spheres, which hold only part of it.", "columns": ["fs", "rise_Å", "kinetic_energy_eV", "the_cell's_potential_energy_eV", "pull_back_eV_per_Å", "moment_μB"], "rows": [[4.61, 0.54, 10.04, 1.87, 6.11, 0.0], [9.96, 1.07, 6.24, 5.38, 7.63, 0.0], [15.84, 1.5, 3.27, 7.89, 5.25, 0.4], [26.27, 2.03, 1.54, 9.26, 1.58, 1.15], [39.77, 2.53, 0.88, 10.04, 0.97, 1.31], [56.27, 3.0, 0.53, 10.2, 0.55, 1.4], [78.77, 3.52, 0.38, 9.91, 0.07, 1.54], [102.56, 4.01, 0.36, 9.33, 0.01, 1.55], [127.67, 4.53, 0.34, 9.6, 0.05, 1.52], [151.67, 5.0, 0.31, 10.14, 0.04, 1.55]], "hardest_pull_eV_per_Å": 7.66, "at_a_rise_of_Å": 0.98, "as_O_comes_clear": {"angle_from_the_normal_deg": 18, "kinetic_energy_of_its_sideways_motion_eV": 0.03, "kinetic_energy_of_the_slab_eV": 1.56, "largest_move_of_an_atom_of_the_slab_Å": 2.05}}, "least_energy_of_a_particle_that_could_give_the_kick": {"about": "By the kinematics of one elastic head-on collision, from the r²SCAN threshold. They hold only for one direct hit from behind the atom, as by an electron that has crossed a thin foil, and aren't thresholds for a plasma's ions.", "an_ion_eV": {"He": 18.1, "Ne": 11.8, "Ar": 14.2, "Kr": 21.6, "Xe": 30.0}, "an_electron_keV": 78.6}, "tests_of_the_method": {"The frozen removal energy in r²SCAN on a shifted 2×2 mesh": {"eV": 9.52, "difference_eV": 0.0, "difference_%": 0.0}}, "structure": {"about": "In Å, with atoms counted from 0.", "cell": [[12.857, 0.0, 0.0], [-2.052, 12.692, 0.0], [0.0, 0.0, 23.3]], "symbols": ["O", "O", "O", "O", "Si", "Si", "Si", "Si", "O", "O", "O", "O", "Si", "Si", "Si", "Si", "O", "O", "O", "O", "O", "O", "O", "O", "Si", "Si", "Si", "Si", "O", "O", "O", "O", "Si", "Si", "Si", "Si", "O", "O", "O", "O", "O", "O", "O", "O", "O", "O", "O", "O", "O", "O", "O", "O", "Si", "Si", "Si", "Si", "O", "O", "O", "O", "Si", "Si", "Si", "Si", "O", "O", "O", "O", "O", "O", "O", "O", "Si", "Si", "Si", "Si", "O", "O", "O", "O", "Si", "Si", "Si", "Si", "O", "O", "O", "O", "H", "H", "H", "H", "H", "H", "H", "H", "C", "C", "C", "C", "H", "H", "H", "H", "H", "H", "H", "H", "H", "H", "H", "H", "C", "C", "C", "C", "H", "H", "H", "H", "H", "H", "H", "H", "H", "H", "H", "H"], "positions": [[7.535, 10.621, 3.332], [5.86, 1.102, 3.332], [11.262, 7.448, 3.332], [2.133, 4.275, 3.332], [8.264, 12.061, 3.355], [6.589, 2.542, 3.355], [-0.866, 8.888, 3.355], [2.862, 5.715, 3.355], [9.266, 0.518, 3.774], [5.539, 3.691, 3.774], [10.942, 10.037, 3.774], [1.812, 6.864, 3.774], [3.929, 9.813, 3.843], [2.254, 0.294, 3.843], [7.656, 6.64, 3.843], [11.383, 3.467, 3.843], [5.402, 9.162, 3.898], [1.675, 12.335, 3.898], [9.129, 5.989, 3.898], [0.0, 2.816, 3.898], [4.058, 11.358, 4.29], [2.383, 1.84, 4.29], [7.785, 8.186, 4.29], [11.512, 5.013, 4.29], [6.907, 9.536, 4.345], [5.232, 0.017, 4.345], [10.634, 6.363, 4.345], [1.505, 3.19, 4.345], [9.48, 12.096, 4.414], [7.806, 2.577, 4.414], [0.351, 8.923, 4.414], [4.078, 5.75, 4.414], [9.102, 1.72, 4.848], [5.375, 4.893, 4.848], [10.777, 11.239, 4.848], [1.648, 8.066, 4.848], [2.953, 9.018, 4.861], [-0.774, 12.191, 4.861], [6.68, 5.845, 4.861], [10.407, 2.672, 4.861], [6.938, 10.135, 5.85], [5.263, 0.617, 5.85], [10.665, 6.962, 5.85], [1.536, 3.789, 5.85], [8.897, 1.139, 6.337], [5.17, 4.312, 6.337], [10.572, 10.658, 6.337], [1.442, 7.486, 6.337], [5.665, 8.454, 7.405], [1.938, 11.626, 7.403], [9.393, 5.28, 7.404], [0.263, 2.108, 7.405], [6.42, 9.878, 7.359], [4.745, 0.359, 7.359], [10.147, 6.705, 7.359], [1.018, 3.533, 7.359], [5.396, 11.046, 7.797], [3.721, 1.526, 7.799], [9.123, 7.872, 7.798], [-0.006, 4.7, 7.796], [9.538, 1.275, 7.815], [5.811, 4.448, 7.815], [-1.643, 10.794, 7.815], [2.084, 7.622, 7.816], [11.002, 0.598, 7.849], [7.276, 3.771, 7.85], [-0.179, 10.118, 7.849], [3.548, 6.945, 7.85], [2.233, 9.17, 8.261], [-1.495, 12.342, 8.261], [5.959, 5.996, 8.261], [9.687, 2.823, 8.261], [5.034, 7.327, 8.385], [1.308, 10.501, 8.385], [8.762, 4.154, 8.385], [12.489, 0.981, 8.385], [7.638, 9.91, 8.427], [5.963, 0.391, 8.427], [11.364, 6.736, 8.427], [2.236, 3.564, 8.427], [5.222, 12.239, 8.886], [3.547, 2.721, 8.887], [8.949, 9.066, 8.887], [-0.18, 5.893, 8.886], [8.57, 0.522, 8.862], [4.843, 3.695, 8.862], [10.246, 10.041, 8.862], [1.115, 6.869, 8.862], [8.755, 12.333, 2.0], [7.08, 2.814, 2.0], [-0.375, 9.16, 2.0], [3.353, 5.987, 2.0], [3.405, 9.703, 2.474], [1.73, 0.184, 2.474], [7.132, 6.53, 2.474], [10.859, 3.357, 2.474], [4.951, 7.893, 10.137], [1.224, 11.069, 10.136], [8.679, 4.722, 10.136], [12.404, 1.546, 10.138], [4.778, 7.045, 10.807], [1.028, 10.225, 10.804], [8.483, 3.878, 10.805], [12.231, 0.699, 10.807], [5.863, 8.4, 10.458], [2.145, 11.556, 10.462], [9.6, 5.209, 10.463], [0.459, 2.054, 10.459], [4.119, 8.592, 10.26], [0.407, 11.786, 10.252], [7.862, 5.439, 10.253], [11.572, 2.245, 10.26], [5.052, 11.608, 10.608], [3.375, 2.093, 10.61], [8.778, 8.439, 10.61], [-0.349, 5.262, 10.608], [4.254, 10.87, 10.707], [2.566, 1.368, 10.713], [7.97, 7.712, 10.713], [11.71, 4.524, 10.707], [5.987, 11.13, 10.916], [4.304, 1.602, 10.915], [9.708, 7.948, 10.914], [0.587, 4.784, 10.914], [4.85, 12.425, 11.308], [3.187, 2.914, 11.309], [8.59, 9.259, 11.309], [-0.551, 6.078, 11.308]], "held_atoms": [0, 1, 2, 3, 4, 5, 6, 7, 8, 9, 10, 11, 12, 13, 14, 15, 16, 17, 18, 19, 20, 21, 22, 23, 24, 25, 26, 27, 28, 29, 30, 31, 88, 89, 90, 91, 92, 93, 94, 95], "kicked_atoms": [84], "direction_of_the_kick": [0, 0, 1], "moves_of_over_0.2_Å_by_the_end_of_the_trial_at_11.92_eV": {"O 40": [0.21, -0.19, 0.03], "O 41": [-0.24, 0.13, -0.09], "O 43": [-0.07, -0.19, 0.07], "O 48": [-0.02, 0.25, 0.39], "O 49": [0.4, 0.16, 0.47], "O 50": [0.19, -0.26, 0.19], "O 51": [-0.36, -0.09, 0.08], "Si 53": [0.15, 0.17, -0.01], "Si 54": [0.08, -0.19, 0.09], "Si 55": [-0.19, -0.17, 0.03], "O 56": [0.21, 0.14, -0.18], "O 57": [0.17, 0.16, 0.0], "O 58": [-0.06, -0.33, 0.17], "Si 60": [-0.2, -0.02, 0.07], "O 64": [-0.24, -0.01, 0.36], "O 65": [-0.12, 0.13, 0.12], "O 66": [0.17, 0.45, -0.21], "O 69": [-0.27, -0.1, 0.2], "O 70": [0.0, 0.16, -0.14], "O 71": [-0.39, -0.15, 0.41], "Si 73": [0.06, 0.16, 0.11], "Si 74": [-0.11, -0.02, 0.23], "Si 75": [-0.22, -0.07, 0.21], "O 76": [0.27, 0.07, -0.03], "O 77": [0.4, 0.34, -0.44], "O 79": [-0.26, -0.32, 0.1], "Si 80": [0.43, 0.37, -0.43], "O 84": [-0.62, 0.35, 5.06], "O 85": [-0.34, 0.37, -0.15], "O 86": [0.29, -0.41, -0.27], "C 96": [-0.07, -0.41, 0.19], "C 97": [-0.16, -0.12, 0.16], "C 98": [-0.23, 0.2, 0.16], "C 99": [0.0, -0.05, 0.2], "H 100": [-0.15, -0.57, -0.15], "H 101": [-0.3, -0.22, -0.05], "H 102": [-0.55, 0.4, 0.2], "H 103": [0.06, -0.04, 0.23], "H 104": [-0.07, -0.59, 0.37], "H 105": [-0.16, -0.31, 0.34], "H 106": [-0.25, 0.09, 0.32], "H 108": [-0.05, -0.45, 0.39], "H 109": [-0.11, -0.08, 0.23], "H 110": [-0.06, 0.35, -0.17], "H 111": [0.04, -0.03, 0.3], "C 112": [1.0, 1.0, -0.36], "C 113": [0.27, 0.12, -0.01], "C 114": [0.25, 0.12, 0.01], "H 116": [1.17, 1.32, 0.34], "H 117": [0.56, -0.11, 0.04], "H 118": [0.15, 0.35, 0.25], "H 119": [-0.08, 0.11, 0.15], "H 120": [1.05, 0.98, -0.54], "H 121": [0.4, 0.45, -0.09], "H 123": [-0.06, -0.14, 0.15], "H 124": [1.44, 1.23, -0.8], "H 126": [0.58, 0.21, -0.1]}}, "run_times": ["r²SCAN relaxation in VASP (128 atoms): 474 s on 32 vCPUs (AMD EPYC).", "single point in VASP (r²SCAN), 6 runs (127 to 128 atoms): 78 to 654 s each on 32 vCPUs (AMD EPYC, Intel Xeon).", "single points of a free atom or molecule in VASP, in several spin states (r²SCAN) (1 atoms): 37 s on 16 vCPUs (AMD EPYC).", "a leg of a r²SCAN trajectory in VASP, 7 runs (128 atoms): 1,321 to 4,579 s each on 32 vCPUs (AMD EPYC, Intel Xeon).", "single points in VASP (r²SCAN, r²SCAN+rVV10, PBEsol, RPBE), 2 runs (127 to 128 atoms): 178 to 251 s each on 32 vCPUs (AMD EPYC).", "single points of a free atom or molecule in VASP, in several spin states (r²SCAN, r²SCAN+rVV10, PBEsol, RPBE) (1 atoms): 45 s on 16 vCPUs (AMD EPYC).", "r²SCAN single point in VASP, with Bader's charges by critic2 (128 atoms): 81 s on 32 vCPUs (AMD EPYC).", "single points in VASP (r²SCAN, HSE06), 2 runs (127 to 128 atoms): 412 to 596 s each on 32 vCPUs (AMD EPYC).", "single points of a free atom or molecule in VASP, in several spin states (r²SCAN, HSE06) (1 atoms): 55 s on 16 vCPUs (AMD EPYC)."]}